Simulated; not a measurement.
{"formula": "C16H17NO4", "space_group": "P2_1", "property": "relaxed structure and formation energy", "method": {"name": "r²SCAN+rVV10", "program": "dft", "known_error": "On molecular and organic crystals with hydrogen in our tests, none with a Hubbard U, it put 14 formation energies 0.1 eV per atom below their measured enthalpies, and made volumes 5% too small, on average. Its competing phases and elements may have used any of our builds. Put on one zero, their energies agreed within 0.13 meV per atom in nine of ten, but about one magnetic run in fifty ended in another state."}, "notes": ["The hull is built from a list of measured and predicted phases of these elements, in the same method. Most of those were relaxed by a learned potential and then loosely by DFT, which in a few left the potential's cell as it was.", "The formation energy leaves out zero-point energy, which matters with so much hydrogen, and in our tests those of compounds rich in N–H bonds lay 0.06 to 0.19 eV per atom below their measured enthalpies.", "The cohesive energy is relative to free atoms, and not to free molecules.", "An organic compound can lie far above the hull and still keep, since its bonds change only over high barriers.", "The groups are judged by their atoms' distances, and leave out bonds to metals.", "A label such as C1 counts that element's sites, in the structure's order.", "The formation energy is relative to graphite, H₂ molecules, O₂ molecules and N₂ molecules.", "Our list of phases has no other structure of this formula, so none was compared.", "In a crystal of molecules, the gap in r²SCAN+rVV10 was typically 35 to 45% narrower than by G₀W₀ in our tests."], "structure": {"cell": {"a": 6.676, "b": 8.521, "c": 11.991, "beta": 91.22}, "sites": [["C", "2a", -0.0075, 0, 0.1609], ["C", "2a", 0.0161, 0.9496, 0.8761], ["C", "2a", 0.0818, 0.0776, 0.2629], ["C", "2a", 0.1239, 0.8743, 0.9744], ["C", "2a", 0.1055, 0.4782, 0.4656], ["C", "2a", 0.157, 0.9757, 0.0772], ["C", "2a", 0.1598, 0.5715, 0.3761], ["C", "2a", 0.2476, 0.3845, 0.52], ["C", "2a", 0.2785, 0.0912, 0.2835], ["C", "2a", 0.3469, 0.906, 0.1309], ["C", "2a", 0.357, 0.5699, 0.3391], ["C", "2a", 0.4335, 0.6812, 0.2539], ["C", "2a", 0.4442, 0.3824, 0.4833], ["C", "2a", 0.4392, 0.0274, 0.2096], ["C", "2a", 0.4623, 0.8617, 0.0263], ["C", "2a", 0.4981, 0.4736, 0.3932], ["H", "2a", -0.047, 0.4817, 0.4951], ["H", "2a", -0.0221, 0.1258, 0.3225], ["H", "2a", 0.0462, 0.8814, 0.8007], ["H", "2a", 0.0836, 0.3904, 0.8179], ["H", "2a", 0.0512, 0.7632, 0.9943], ["H", "2a", 0.0489, 0.6474, 0.3368], ["H", "2a", 0.127, 0.5731, 0.8752], ["H", "2a", 0.1445, 0.443, 0.1094], ["H", "2a", 0.197, 0.1254, 0.8301], ["H", "2a", 0.1537, 0.721, 0.1862], ["H", "2a", 0.2033, 0.0915, 0.0472], ["H", "2a", 0.2081, 0.3145, 0.5917], ["H", "2a", 0.3296, 0.1513, 0.3585], ["H", "2a", 0.3492, 0.9745, 0.6357], ["H", "2a", 0.4385, 0.4768, 0.7405], ["H", "2a", 0.4448, 0.809, 0.4748], ["H", "2a", 0.4956, 0.6225, 0.8394], ["O", "2a", 0.0646, 0.1101, 0.862], ["O", "2a", 0.3302, 0.8389, 0.941], ["O", "2a", 0.3603, 0.3449, 0.9852], ["O", "2a", 0.3836, 0.2047, 0.752], ["N", "2a", 0.2982, 0.761, 0.1912]], "relaxed_in": "r²SCAN+rVV10", "before_relaxation": {"source": "a measured one from the Crystallography Open Database", "space_group": "P2_1", "cell": {"a": 6.884, "b": 8.809, "c": 12.17, "beta": 91.99}, "sites": [["C", "2a", 0.0044, 0, 0.1592], ["C", "2a", 0.0137, 0.9517, 0.8771], ["C", "2a", 0.0958, 0.0759, 0.2591], ["C", "2a", 0.1255, 0.8795, 0.9732], ["C", "2a", 0.1276, 0.4962, 0.4616], ["C", "2a", 0.1614, 0.9769, 0.0749], ["C", "2a", 0.1779, 0.5917, 0.3752], ["C", "2a", 0.2582, 0.3972, 0.5085], ["C", "2a", 0.2861, 0.0889, 0.2782], ["C", "2a", 0.3495, 0.9094, 0.1273], ["C", "2a", 0.3644, 0.5827, 0.335], ["C", "2a", 0.4386, 0.6899, 0.2499], ["C", "2a", 0.44, 0.391, 0.4704], ["C", "2a", 0.4419, 0.027, 0.2046], ["C", "2a", 0.4563, 0.8683, 0.0233], ["C", "2a", 0.4954, 0.4816, 0.3836], ["H", "2a", 0.0064, 0.4944, 0.485], ["H", "2a", 0.0071, 0.1076, 0.3193], ["H", "2a", 0.0513, 0.8928, 0.8072], ["H", "2a", 0.0544, 0.3971, 0.8219], ["H", "2a", 0.0664, 0.7849, 0.999], ["H", "2a", 0.0918, 0.663, 0.334], ["H", "2a", 0.1094, 0.5628, 0.8778], ["H", "2a", 0.1205, 0.4422, 0.1156], ["H", "2a", 0.1756, 0.1145, 0.8209], ["H", "2a", 0.1832, 0.7254, 0.1801], ["H", "2a", 0.2062, 0.0809, 0.0409], ["H", "2a", 0.2196, 0.3313, 0.5727], ["H", "2a", 0.3294, 0.1396, 0.3393], ["H", "2a", 0.3803, 0.9728, 0.6448], ["H", "2a", 0.4602, 0.4833, 0.7402], ["H", "2a", 0.4688, 0.8167, 0.5031], ["H", "2a", 0.4953, 0.6082, 0.8402], ["O", "2a", 0.0609, 0.1071, 0.8609], ["O", "2a", 0.3249, 0.8449, 0.9391], ["O", "2a", 0.3721, 0.3533, 0.9901], ["O", "2a", 0.3841, 0.2113, 0.7568], ["N", "2a", 0.305, 0.7674, 0.1875]]}}, "values": {"formation_energy_eV_per_atom": -0.238, "energy_above_hull_meV_per_atom": 190, "cohesive_energy_eV_per_atom": 4.96, "band_gap_eV": 3.65, "gap_is_direct": false, "least_direct_gap_eV": 3.69, "density_g_per_cm3": 1.4, "volume_Å3_per_atom": 8.97, "magnetic_order": "none", "covalent_groups_of_non_metals_per_formula_unit": {"C16H17NO4": 1}, "dimensions_of_bonding": 0, "is_polar": true, "nearest_neighbours_Å": {"H–O": 0.98, "H–N": 1.02, "C–H": 1.08, "C–O": 1.2, "C–C": 1.34, "C–N": 1.35}, "neighbours": {"C1 and C14": "2 H at 1.09 to 1.10 Å (104 to 107° apart) and 2 C at 1.50 to 1.52 Å (C–C–C 109°)", "C2": "2 H at 1.09 and 1.10 Å (108° apart), 1 O at 1.42 Å and 1 C at 1.51 Å (O–C–C 113°)", "C3 and C9": "1 H at 1.08 to 1.09 Å and 2 C (1 at 1.34 and 1 at 1.50 to 1.51 Å) (C–C–C 124 to 125°)", "C4": "1 H at 1.09 Å, 1 O at 1.47 Å and 2 C at 1.51 and 1.52 Å", "C5, C7, C8, C13 and C16": "1 H at 1.08 Å and 2 C at 1.39 to 1.40 Å (C–C–C 120°)", "C6": "1 H at 1.10 Å and 3 C (2 at 1.52 and 1 at 1.53 Å)", "C10": "1 N at 1.47 Å and 3 C (1 at 1.52 and 2 at 1.53 Å)", "C11": "3 C (2 at 1.40 and 1 at 1.49 Å)", "C12": "1 O at 1.24 Å, 1 N at 1.35 Å and 1 C at 1.49 Å", "C15": "2 O at 1.20 and 1.35 Å (122° apart) and 1 C at 1.53 Å", "H1, H2, H3, H4, H5, H6, H7, H8, H11, H12, H13, H14, H15, H16 and H17": "1 C at 1.08 to 1.10 Å", "H9": "1 O at 0.98 Å, facing 1 O at 1.71 Å (O–H···O 160°)", "H10": "1 N at 1.02 Å, facing 1 O at 1.82 Å (N–H···O 160°)", "O1": "1 H at 0.98 Å and 1 C at 1.42 Å", "O2": "2 C at 1.35 and 1.47 Å (111° apart)", "O3 and O4": "1 C at 1.20 to 1.24 Å", "N": "1 H at 1.02 Å and 2 C at 1.35 and 1.47 Å (C–N–C 123°)"}, "lowest_mixture_of_other_formulas": [{"formula": "C", "share_of_atoms": 0.382}, {"formula": "H2O", "space_group": "R-3", "share_of_atoms": 0.237, "formation_energy_eV_per_atom": -1.067, "structure_is_from": "the Materials Project"}, {"formula": "CH4", "space_group": "I-43m", "share_of_atoms": 0.197, "formation_energy_eV_per_atom": -0.258, "structure_is_from": "the Materials Project"}, {"formula": "NH3·H2O", "space_group": "Pbca", "share_of_atoms": 0.184, "formation_energy_eV_per_atom": -0.675}], "energy_above_that_mixture_meV_per_atom": 190}, "measured": ["Measured at an unlisted temperature: a = 6.884 Å, b = 8.809 Å, c = 12.170 Å and β = 91.99° (Acta Crystallographica C, 1996; COD 2004966). The relaxed volume is 7.5% smaller. In the measured cell, the relaxed fractional coordinates put every atom but H within 0.20 Å of its measured place, and every H within 0.40 Å. A measured place of H is often rough, above all where it was found with X-rays, which hardly see H and put it too near the atom that it is bonded to."], "notes_on_the_results": {"notes": ["DFT reaches this structure both by itself and after a learned potential has taken the relaxation's first steps. No distortion of lower symmetry was looked for, except any that an order of spins or orbitals brings, so the crystal may be unstable against one.", "Its volume ends 8% smaller than in the measured structure from which it began. The calculation leaves out thermal and zero-point expansion.", "The strongest bonds, judged by their lengths, form separate C₁₆H₁₇O₄N groups, and the shortest contact between those is H–O at 1.71 Å. Between atoms other than H it is O–O at 2.65 Å.", "No moments survive from a start with parallel spins.", "The band gap is indirect, from the zone-boundary point k = (0.5, 0, −0.5) to a point near k = (0, 0.33, 0). The least direct gap lies at a point near k = (0, 0.3, 0). Here k is in the reciprocal axes of the conventional cell."]}, "run_times": {"relaxation_and_ground_state": ["The learned potential PET-MAD, first guess at the structure, which DFT may not use (76 atoms): 50 s on 4 vCPUs (AMD EPYC).", "r²SCAN+rVV10 single point, 2 runs (76 atoms, 18 k-points, spin-polarised): 17 to 31 s each on 16 vCPUs.", "r²SCAN+rVV10 relaxation, 4 runs (76 atoms): from 18 s (12 k-points, 6 steps) to 2.2 min (18 k-points, 14 steps) on 16 vCPUs, summing to 4.1 min.", "r²SCAN+rVV10 single point with band energies, 2 runs (76 atoms, 18 k-points): 19 s (bands at 42 k-points) and 43 s (bands at 48 k-points) on 16 vCPUs.", "Together these used 99 vCPU-minutes."]}}